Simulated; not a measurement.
{"formula": "K2ThI2Br4", "space_group": "I4/mmm", "property": "Bader charges", "method": {"name": "r²SCAN+rVV10, with Bader's analysis of the density", "program": "our DFT code", "known_error": "In our tests on over 100 crystals, our DFT code's and VASP's mean charges of an element differed by 0.01 e in the median, and by about 0.3 e at most, in perchlorates, where our DFT code's match a calculation with all the electrons."}, "notes": ["A Bader charge is not an oxidation state: in a salt it's usually smaller, and in an alloy it also counts how the atoms share the space.", "Our own script averages the atoms' charges, and gives any maximum of the density on a bond between two like atoms of a non-metal or metalloid to those atoms.", "The values leave out spin–orbit coupling.", "The remaining notes are on the crystal's structure and ground state.", "The gap of a halide in r²SCAN+rVV10 is typically 25 to 35% too narrow, by our tests.", "With spin–orbit coupling a gap in r²SCAN+rVV10 is usually too narrow, so it needn't be nearer the real one than the gap without."], "structure": {"cell": {"a": 7.703, "c": 11.914}, "sites": [["K", "4d", 0, 0.5, 0.25], ["Th", "2a", 0, 0, 0], ["I", "4e", 0, 0, 0.2593], ["Br", "8h", 0.2574, 0.2574, 0]], "relaxed_in": "r²SCAN+rVV10", "starting_structure": "a calculated one from the Alexandria database"}, "values": {"mean_charges_e": {"K": 0.9, "Th": 2.36, "I": -0.68, "Br": -0.7}, "mean_basin_volumes_Å3": {"K": 26.6, "Th": 21.2, "I": 53.6, "Br": 42.8}}, "ground_state": {"method": "r²SCAN+rVV10", "program": "our DFT code", "energy_above_hull_meV_per_atom": 55, "magnetic_order": "none"}, "run_times": {"this_property": ["Our DFT code, r²SCAN+rVV10 single point with Bader charges (9 atoms, 5×5×5 k-mesh): 43 s on 4 vCPUs (Intel Xeon)."]}}